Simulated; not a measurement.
{"formula": "ScPdAs", "space_group": "P2_1/m", "property": "band gap", "method": {"name": "HSE06, without phonons or spin–orbit coupling", "program": "dft", "known_error": "In our tests HSE06 closed several narrow gaps, of up to 0.3 eV, and an optical one of 0.75 eV. A zero can also be false where the real crystal has a lower symmetry."}, "structure": {"cell": {"a": 6.748, "b": 3.917, "c": 11.634, "beta": 90.33}, "sites": [["Sc", "2e", 0.0405, 0.25, 0.1224], ["Sc", "2e", 0.1689, 0.25, 0.4196], ["Sc", "2e", 0.5453, 0.25, 0.2094], ["Pd", "2e", 0.1177, 0.25, 0.7101], ["Pd", "2e", 0.4977, 0.25, 0.5911], ["Pd", "2e", 0.6382, 0.25, 0.9565], ["As", "2e", 0.2399, 0.25, 0.9169], ["As", "2e", 0.7502, 0.25, 0.7501], ["As", "2e", 0.763, 0.25, 0.4176]], "relaxed_in": "r²SCAN", "starting_structure": "a calculated one from the Alexandria database"}, "values": {"band_gap_eV": 0.0}, "ground_state": {"method": "r²SCAN", "program": "dft", "energy_above_hull_meV_per_atom": 0, "band_gap_eV": 0.0, "magnetic_order": "none"}, "notes_on_the_results": {"notes": ["The valence and conduction bands overlap, by at least 0.27 eV."]}, "run_times": {"this_property": ["HSE06 single point with band energies (18 atoms, 48 k-points, bands at 7 k-points): 45 s on 16 vCPUs (AMD EPYC)."]}}